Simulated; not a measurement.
{"reaction": "[Cu(H₂O)₆]²⁺ + C₂H₄NO₂⁻ ⇌ [Cu(C₂H₄NO₂)(H₂O)₄]⁺ + 2 H₂O", "what": "Binding of C₂H₄NO₂⁻, to give Cu(II) with 1 × glycinate, at a net charge of +1", "ligand": {"name": "glycinate", "as_a_neutral_molecule": "C₂H₅NO₂", "SMILES_without_its_movable_protons,_and_with_its_donors_numbered": "[NH2:1]CC([O-:2])=[O:3]"}, "about": "An equilibrium in water at 25 °C and infinite dilution, of the sort that decides what wet etches, cleans and polishes dissolve and keep in solution. A complex here has one central atom, and is given in its lowest form found, with whatever number of bound waters that has. Ions and ligands are crossed to fill series, so many of these species would really precipitate, polymerise or react further, or form too slowly to be seen, and none of that is considered.", "series": ["Binding of C₂H₄NO₂⁻, to give M(II) with 1 × glycinate, at a net charge of +1", "Binding of L, with a charge of −1, to give Cu(II) with 1 × L, at a net charge of +1", "Binding of C₂H₄NO₂⁻, to give Cu(II) with n × glycinate, at a net charge of +2 − n"], "method": {"solvent": "There are two models of the water, both inside a continuum. The fuller one gives each solute 12 explicit outer waters, beyond any that are bound to its centre. The other has no outer waters. The continuum has no hydrogen bonds, and hydrates small or highly charged ions too weakly, so without outer waters a reaction that neutralises charge is often too favourable by many powers of ten.", "structures": "The learned potential OrbMol-v2, with a cheap continuum and corrections from DFT, searched the number of bound waters, the donors, the protons' places, the shape and the conformation. The lowest forms were then relaxed in B3LYP-D4 by PySCF, in C-PCM water with SMD's radii, with def2-SVP on H to F, def2-TZVP on heavier atoms (less the main groups' f functions), and diffuse functions on N, chalcogens and halogens. They were ranked by their free energy in ωB97M-V, the main method, less 8 kJ/mol for each bound water, which is our estimate of its gain from outer waters. The lowest was given outer waters, as were any close second and any likely form with one or two more bound waters, which may last only among outer ones. The lowest of those was then taken, by that method and the potential's vibrations, or by DFT's own where those were in doubt. It's used in every method. The model with no outer waters uses the form from which that cluster was begun, which needn't be its own lowest. Except under its clusters, a species is described below as it is with no outer waters.", "outer_waters": "The learned potential searched about 250 arrangements of the outer waters on that form, and B3LYP-D4 relaxed the whole of the likeliest cluster in which the solute keeps its protons and ligands. Its vibrations are from one-sided differences of DFT's forces, less the potential's estimate of their anharmonic error. A solute X has the chemical potential of X(H₂O)₁₂, less that of (H₂O)₁₂ at a twelfth of the liquid's concentration. One minimum so stands for the liquid's many arrangements. Bound waters may come off as it relaxes, which leaves more than 12 outer ones, and those further ones are subtracted at water's own chemical potential. The solute's conformation isn't searched again among the waters, so it may keep an inner hydrogen bond that they would really open. A free ligand, or an ion with only water's ligands, usually has the mean of two or three independent searches. Any CCSD(T) value with outer waters is ωB97M-V's, plus what CCSD(T) changes in the reaction without them, in which each proton is for this counted as H₃O⁺ less H₂O. There is none if a species has another form among the waters.", "free_energies": "All methods share the terms for nuclear motion: a rigid rotor with B3LYP-D4's unscaled harmonic vibrations, from differences of its forces, with Grimme's free-rotor entropy for modes under about 100 cm⁻¹. Small imaginary wavenumbers, which waters' nearly free turns often give, count as real. The terms include the spin's multiplicity and the symmetry number, which for a complex and its clusters is that of its donors on the nearest ideal polyhedron, halved if it's chiral and its ligand isn't. A linear complex has the whole molecule's, if that is larger. Other forms, conformers and orbital degeneracy aren't counted. Solutes are at 1 mol/L, and water is the pure liquid.", "energies": "Final energies are single points by PySCF, in the def2-TZVPD basis with density fitting, in SMD's continuum of water at 25 °C, with SMD18's radii for Br and I and at least 2 Å for each metal. Elements past Kr have def2's scalar-relativistic core potentials, and there is no other relativity, no spin–orbit coupling and no counterpoise correction. The second continuum is C-PCM, with 1.2 times the van der Waals radii (1.32 Å for H, and at least 2.4 Å for metals) and no surface tensions. The values in a vacuum are on the same structures. There most ions with two or more negative charges don't bind their last electrons, which only the basis holds in. Open shells are unrestricted. Several fillings of the centre's open shell were tried where its levels lie close.", "water": "With outer waters, a water molecule's chemical potential is the step from (H₂O)₁₂ to (H₂O)₁₃, by the means of about 16 searches of each. Without them, it's that of one molecule in the continuum, at 55.34 mol/L.", "properties": "Charges, spins and Wiberg's bond orders are of ωB97M-V's orbitals in SMD, in intrinsic atomic orbitals that are built on the free atoms' Hartree–Fock orbitals. The frontier levels are that calculation's too, where the lowest empty one is often a diffuse state, and the dipole is about the centre of mass.", "tests": "Of 464 species that were searched again with twice the starts, 13 came out over 14 kJ/mol lower with outer waters, which is 2.5 powers of ten in a constant, and 13 as much higher. The largest fall was 25 kJ/mol. Of 925 searches of outer waters on ions that had several, 1 ended over 25 kJ/mol above their middle one, or the lower of two. Such a stray is left out, but wouldn't be noticed in a complex with a ligand, which nearly always has only one. In 189 reactions with no outer waters, ωB97M-V/def2-QZVPPD was 2.9 kJ/mol from the main method on average (4.2% of their free energies' mean size). In 189 reactions with no outer waters, ωB97M-V by Psi4 was 0.9 kJ/mol from the main method on average (1.3% of their free energies' mean size).", "runs": "The runs below include those on rival forms, whose warnings needn't apply to the forms that are used."}, "results": [{"model": "with 12 outer waters", "equation": "[Cu(H₂O)₆]²⁺ + C₂H₄NO₂⁻ ⇌ [Cu(C₂H₄NO₂)(H₂O)₄]⁺ + 2 H₂O", "known_error": "Against 553 binding constants that were measured, or follow from measured constants, ωB97M-V's values with 12 outer waters were 2.5 powers of ten off on average (50% of their mean size), with a mean error of +1.8. The other methods' average misses were: PBE0-D3(BJ) 3.3, r²SCAN-D4 2.9, CCSD(T) 2.5 (on 131). Between like-charged cases that differ only in the ion or the ligand, the 2741 changes were off by 67% of their measured mean size, and 92% of the 1754 of a power of ten or more had the right sign. Within one oxidation state, the 2708 changes were off by 67% of their measured mean size, and 92% of the 1736 of a power of ten or more had the right sign. The check of ωB97M-V, whose marks were 2 powers of ten, 50% and 85%, was missed. For the 172 with a ligand that we class, like this one, as binding by two donors, the mean error was +2.3, with a standard deviation of 1.8. For the 137 with this case's charges, the mean error was +1.3, with a standard deviation of 2.0. For the 59 with this ion, the mean error was +2.8, with a standard deviation of 2.0. For the 20 with this ligand, the mean error was +0.5, with a standard deviation of 1.9.", "scatter": "Independent searches of one solute's outer waters scatter by about 6 kJ/mol, which here is a standard deviation of about 1.3 in the value.", "log₁₀ K of binding": {"ωB97M-V": 11.1, "PBE0-D3(BJ)": 11.9, "r²SCAN-D4": 11.5}, "agreement": "The 3 methods agree in sign, and span 0.8, or 7% of ωB97M-V's value. They share the structures and the model of the water, whose errors aren't in that spread."}, {"model": "with no outer waters", "equation": "[Cu(H₂O)₆]²⁺ + C₂H₄NO₂⁻ ⇌ [Cu(C₂H₄NO₂)(H₂O)₄]⁺ + 2 H₂O", "known_error": "Against 553 binding constants that were measured, or follow from measured constants, ωB97M-V's values with no outer waters were 9.3 powers of ten off on average (185% of their mean size), with a mean error of +9.3. The other methods' average misses were: PBE0-D3(BJ) 10.0, r²SCAN-D4 10.1, LC-ωPBE-D3(BJ) 10.4, CCSD(T) 9.1 (on 188). Between like-charged cases that differ only in the ion or the ligand, the 2741 changes were off by 121% of their measured mean size, and 93% of the 1754 of a power of ten or more had the right sign. Within one oxidation state, the 2708 changes were off by 120% of their measured mean size, and 93% of the 1736 of a power of ten or more had the right sign. The check of ωB97M-V, whose marks were 2 powers of ten, 50% and 85%, was missed. For the 172 with a ligand that we class, like this one, as binding by two donors, the mean error was +9.8, with a standard deviation of 4.6. For the 137 with this case's charges, the mean error was +7.7, with a standard deviation of 4.2. For the 59 with this ion, the mean error was +9.6, with a standard deviation of 5.4. For the 20 with this ligand, the mean error was +7.0, with a standard deviation of 3.0.", "log₁₀ K of binding": {"ωB97M-V": 18.2, "PBE0-D3(BJ)": 19.3, "r²SCAN-D4": 19.9, "LC-ωPBE-D3(BJ)": 20.7}, "agreement": "The 4 methods agree in sign, and span 2.5, or 14% of ωB97M-V's value. They share the structures and the model of the water, whose errors aren't in that spread.", "in_another_continuum": {"ωB97M-V in C-PCM": 23.2}}], "free_energy's_parts_kJ_per_mol": {"ωB97M-V energy in a vacuum": -856.4, "ωB97M-V SMD solvation": 764.9, "B3LYP-D4 nuclear motion, with spin and symmetry": -12.4, "total with no outer waters": -103.9, "ωB97M-V change to the model with outer waters": 40.5, "total with 12 outer waters": -63.5}, "species": [{"species": "[Cu(H₂O)₆]²⁺", "spin": "doublet", "spins_tried": ["doublet"], "ωB97M-V_⟨S²⟩": 0.751, "coordination_number": 6, "shape": "octahedral", "bonds_to_the_centre": [{"donor": "H₂O", "B3LYP-D4_lengths_Å": [2.022, 2.025, 2.027, 2.028, 2.302, 2.309], "ωB97M-V_bond_orders": [0.18, 0.18, 0.18, 0.18, 0.07, 0.07]}], "ωB97M-V_charges_e": {"Cu": 1.49, "H₂O, on average": 0.09}, "ωB97M-V_spin_on_the_centre": 0.81, "most_positive_proton": {"on": "O", "ωB97M-V_charge_e": 0.442, "B3LYP-D4_bond_length_Å": 0.973}, "ωB97M-V_levels_eV": {"highest filled": -11.1, "lowest empty": -1.126}, "ωB97M-V_dipole_D": 3.8, "ωB97M-V_SMD_solvation_energy_kJ_per_mol": -919.8, "B3LYP-D4_zero_point_energy_kJ_per_mol": 385.2, "B3LYP-D4_symmetric_stretch_of_the_bonds_to_the_centre_cm⁻¹": 373, "symmetry_number": 24, "searched": {"relaxations by the learned potential": 264, "constitutions ranked by DFT": 8, "forms that DFT began to relax": 6}, "other_forms": [{"form": "[Cu(H₂O)₅]²⁺", "spin": "doublet", "shape": "square pyramidal", "donors": {"H₂O": 5}, "free_energy_above_it_with_no_outer_waters_kJ_per_mol": {"ωB97M-V": 5.5, "PBE0-D3(BJ)": 2.9, "r²SCAN-D4": 5.8, "LC-ωPBE-D3(BJ)": -0.2}}, {"form": "[Cu(H₂O)₄]²⁺", "spin": "doublet", "shape": "square planar", "donors": {"H₂O": 4}, "free_energy_above_it_with_no_outer_waters_kJ_per_mol": {"ωB97M-V": 33.1, "PBE0-D3(BJ)": 29.0, "r²SCAN-D4": 35.6, "LC-ωPBE-D3(BJ)": 23.6}}], "its_clusters_with_outer_waters": [{"hydrogen_bonds_given_to_the_outer_waters": 12, "hydrogen_bonds_taken_from_them": 5, "ωB97M-V_charge_on_them_e": 0.58, "B3LYP-D4_bonds_to_the_centre_Å": {"H₂O": [2.018, 2.023, 2.03, 2.035, 2.403, 2.435]}, "ωB97M-V_chemical_potential_less_that_with_no_outer_waters_kJ_per_mol": -25.5}, {"hydrogen_bonds_given_to_the_outer_waters": 12, "hydrogen_bonds_taken_from_them": 4, "ωB97M-V_charge_on_them_e": 0.6, "B3LYP-D4_bonds_to_the_centre_Å": {"H₂O": [1.963, 1.994, 2.066, 2.082, 2.33, 2.508]}, "ωB97M-V_chemical_potential_less_that_with_no_outer_waters_kJ_per_mol": -27.8}, {"hydrogen_bonds_given_to_the_outer_waters": 12, "hydrogen_bonds_taken_from_them": 4, "ωB97M-V_charge_on_them_e": 0.62, "B3LYP-D4_bonds_to_the_centre_Å": {"H₂O": [2.004, 2.019, 2.022, 2.033, 2.425, 2.428]}, "ωB97M-V_chemical_potential_less_that_with_no_outer_waters_kJ_per_mol": -25.9}]}, {"species": "C₂H₄NO₂⁻", "spin": "singlet", "most_positive_proton": {"on": "N", "ωB97M-V_charge_e": 0.298, "B3LYP-D4_bond_length_Å": 1.021}, "ωB97M-V_most_negative_donor's_charge_e": -0.8, "ωB97M-V_levels_eV": {"highest filled": -9.152, "lowest empty": 1.204}, "ωB97M-V_dipole_D": 8.14, "ωB97M-V_SMD_solvation_energy_kJ_per_mol": -314.9, "B3LYP-D4_zero_point_energy_kJ_per_mol": 174.2, "symmetry_number": 1, "searched": {"relaxations by the learned potential": 132, "constitutions ranked by DFT": 1, "forms that DFT began to relax": 1}, "its_clusters_with_outer_waters": [{"hydrogen_bonds_given_to_the_outer_waters": 0, "hydrogen_bonds_taken_from_them": 6, "ωB97M-V_charge_on_them_e": -0.44, "ωB97M-V_chemical_potential_less_that_with_no_outer_waters_kJ_per_mol": -21.5}, {"hydrogen_bonds_given_to_the_outer_waters": 0, "hydrogen_bonds_taken_from_them": 6, "ωB97M-V_charge_on_them_e": -0.46, "ωB97M-V_chemical_potential_less_that_with_no_outer_waters_kJ_per_mol": -17.7}, {"hydrogen_bonds_given_to_the_outer_waters": 0, "hydrogen_bonds_taken_from_them": 5, "ωB97M-V_charge_on_them_e": -0.42, "ωB97M-V_chemical_potential_less_that_with_no_outer_waters_kJ_per_mol": -10.9}]}, {"species": "[Cu(C₂H₄NO₂)(H₂O)₄]⁺", "spin": "doublet", "spins_tried": ["doublet"], "ωB97M-V_⟨S²⟩": 0.752, "coordination_number": 6, "shape": "octahedral", "opposite_each_other": ["H₂O and H₂O", "H₂O and amine N of C₂H₄NO₂", "H₂O and carboxyl O of C₂H₄NO₂"], "bonds_to_the_centre": [{"donor": "carboxyl O of C₂H₄NO₂", "B3LYP-D4_lengths_Å": [1.968], "ωB97M-V_bond_orders": [0.24]}, {"donor": "amine N of C₂H₄NO₂", "B3LYP-D4_lengths_Å": [2.008], "ωB97M-V_bond_orders": [0.26]}, {"donor": "H₂O", "B3LYP-D4_lengths_Å": [2.043, 2.062, 2.41, 2.416], "ωB97M-V_bond_orders": [0.16, 0.15, 0.06, 0.06]}], "ωB97M-V_charges_e": {"Cu": 1.4, "C₂H₄NO₂": -0.66, "H₂O, on average": 0.06}, "ωB97M-V_spin_on_the_centre": 0.74, "most_positive_proton": {"on": "O", "ωB97M-V_charge_e": 0.438, "B3LYP-D4_bond_length_Å": 0.972}, "ωB97M-V_levels_eV": {"highest filled": -10.01, "lowest empty": -0.47}, "ωB97M-V_dipole_D": 18.28, "ωB97M-V_SMD_solvation_energy_kJ_per_mol": -408.2, "B3LYP-D4_zero_point_energy_kJ_per_mol": 437.8, "symmetry_number": 1, "searched": {"relaxations by the learned potential": 528, "constitutions ranked by DFT": 91, "forms that DFT began to relax": 10}, "other_forms": [{"form": "[Cu(C₂H₄NO₂)(H₂O)₃]⁺", "spin": "doublet", "shape": "square pyramidal", "donors": {"amine N of C₂H₄NO₂": 1, "carboxyl O of C₂H₄NO₂": 1, "H₂O": 3}, "free_energy_above_it_with_no_outer_waters_kJ_per_mol": {"ωB97M-V": -1.6, "PBE0-D3(BJ)": -4.4, "r²SCAN-D4": -2.5, "LC-ωPBE-D3(BJ)": -6.6}}, {"form": "[Cu(C₂H₄NO₂)(H₂O)₂]⁺", "spin": "doublet", "shape": "square planar", "donors": {"amine N of C₂H₄NO₂": 1, "carboxyl O of C₂H₄NO₂": 1, "H₂O": 2}, "free_energy_above_it_with_no_outer_waters_kJ_per_mol": {"ωB97M-V": 5.5, "PBE0-D3(BJ)": 0.1, "r²SCAN-D4": 4.9, "LC-ωPBE-D3(BJ)": -3.8}}], "B3LYP-D4_harmonic_wavenumbers_cm⁻¹": "44 62 69 73 77 88 109 113 116 127 130 142 147 153 158 183 246 264 276 286 336 339 360 370 459 485 502 518 584 616 637 644 732 913 939 1063 1079 1155 1309 1345 1385 1426 1576 1577 1580 1580 1582 1645 3078 3138 3486 3558 3740 3743 3765 3769 3815 3815 3843 3846", "B3LYP-D4_atoms_Å": "Cu 0.000 0.000 0.000; N -0.679 0.027 1.889; C 0.443 0.354 2.788; C 1.567 1.063 2.033; O 1.522 1.000 0.747; O 2.472 1.628 2.663; H -1.114 -0.862 2.143; H -1.410 0.741 1.940; H 0.122 0.971 3.639; H 0.867 -0.578 3.190; O -1.626 -1.037 -0.729; O 1.013 -2.153 0.385; O 0.857 0.010 -1.854; O -1.304 1.956 -0.559; H -0.904 2.733 -0.138; H -2.273 -0.455 -1.164; H 1.452 -2.492 -0.411; H 0.238 0.205 -2.578; H -1.275 2.153 -1.508; H 0.365 -2.837 0.613; H -1.391 -1.705 -1.395; H 1.566 0.670 -1.934", "forms_compared_with_outer_waters": {"about": "Each is from its own search, and as DFT left it. Their free energies are by ωB97M-V and the learned potential's vibrations, and are unsure by about 10 kJ/mol. ", "forms": [{"form": "[Cu(C₂H₄NO₂)(H₂O)₄]⁺", "spin": "doublet", "shape": "octahedral", "donors": {"amine N of C₂H₄NO₂": 1, "carboxyl O of C₂H₄NO₂": 1, "H₂O": 4}, "free_energy_kJ_per_mol": 0}, {"form": "[Cu(C₂H₄NO₂)(H₂O)₃]⁺", "spin": "doublet", "shape": "square pyramidal", "donors": {"amine N of C₂H₄NO₂": 1, "carboxyl O of C₂H₄NO₂": 1, "H₂O": 3}, "free_energy_kJ_per_mol": 17}]}, "its_clusters_with_outer_waters": [{"hydrogen_bonds_given_to_the_outer_waters": 8, "hydrogen_bonds_taken_from_them": 6, "ωB97M-V_charge_on_them_e": 0.22, "B3LYP-D4_bonds_to_the_centre_Å": {"carboxyl O of C₂H₄NO₂": [1.97], "amine N of C₂H₄NO₂": [2.016], "H₂O": [2.029, 2.044, 2.426, 2.546]}, "ωB97M-V_chemical_potential_less_that_with_no_outer_waters_kJ_per_mol": -20.7}], "the_first_cluster's_B3LYP-D4_atoms_Å": "Cu 0.000 0.000 0.000; N -0.861 -0.180 1.814; C 0.157 0.048 2.854; C 1.321 0.859 2.300; O 1.368 0.984 1.022; O 2.178 1.345 3.056; H -1.296 -1.096 1.925; H -1.614 0.520 1.858; H -0.257 0.556 3.737; H 0.565 -0.918 3.185; O -1.451 -1.017 -0.988; O 1.059 -2.174 0.199; O 1.091 0.249 -1.710; O -1.152 2.190 -0.601; H -0.417 2.793 -0.350; H -2.166 -0.432 -1.367; H 2.031 -1.987 0.277; H 0.661 0.902 -2.320; H -1.091 2.135 -1.579; H 0.950 -2.581 -0.674; H -1.041 -1.481 -1.760; H 2.003 0.577 -1.501; O -3.114 1.781 1.322; H -2.521 1.965 0.561; H -3.700 1.056 1.021; O -0.474 1.800 -3.274; H -0.204 2.471 -3.917; H -1.019 1.133 -3.768; O -4.679 -0.404 0.408; H -5.611 -0.565 0.619; H -4.203 -1.252 0.582; O 4.183 2.306 1.328; H 3.489 2.016 1.969; H 4.065 3.265 1.254; O -0.020 -1.904 -3.108; H 0.689 -1.314 -2.775; H 0.375 -2.782 -3.217; O -1.979 -0.225 -4.304; H -2.648 -0.176 -3.594; H -1.362 -0.927 -4.013; O 3.631 0.922 -0.978; H 4.326 1.113 -1.626; H 3.820 1.499 -0.192; O 3.667 -1.483 0.401; H 3.737 -0.669 -0.153; H 4.305 -2.107 0.024; O -2.997 -2.604 0.636; H -3.370 -3.348 0.139; H -2.404 -2.137 -0.001; O 1.183 3.570 0.090; H 1.712 3.722 -0.708; H 1.468 2.687 0.415; O -3.523 0.387 -1.939; H -4.101 0.141 -1.176; H -3.370 1.341 -1.844; O -0.617 -3.591 1.955; H 0.028 -3.120 1.383; H -1.486 -3.348 1.574"}], "run_times": ["a search by a learned potential (OrbMol-v2, with a cheap continuum), with single points by B3LYP-D4 in C-PCM water in PySCF, 4 runs (3 to 25 atoms): 18 to 753 s each on 8 vCPUs (AMD EPYC).", "relaxation of the likeliest forms by B3LYP-D4 in C-PCM water, in PySCF, 3 runs (16 to 19 atoms): 142 to 597 s each on 8 vCPUs (AMD EPYC, Intel Xeon).", "a search by a learned potential (OrbMol-v2, with a cheap continuum), with single points and forces by B3LYP-D4 in C-PCM water in PySCF, 3 runs (19 to 25 atoms): 230 to 1,297 s each on 8 vCPUs (AMD EPYC).", "relaxation of the likeliest forms by B3LYP-D4 in C-PCM water, in PySCF, 2 runs (3 to 9 atoms): 17 to 30 s each on 4 vCPUs (AMD EPYC).", "vibrations by B3LYP-D4 in C-PCM water, in PySCF, 2 runs (3 to 9 atoms): 5 to 64 s each on 4 vCPUs (AMD EPYC, Intel Xeon).", "def2-TZVPD single points in PySCF, in four functionals in SMD water, and in ωB97M-V also in C-PCM and a vacuum, 10 runs (3 to 22 atoms): 11 to 1,265 s each on 4 vCPUs (AMD EPYC, Intel Xeon).", "vibrations by B3LYP-D4 in C-PCM water, in PySCF, 6 runs (13 to 22 atoms): 98 to 809 s each on 16 vCPUs (AMD EPYC, Intel Xeon).", "a search of outer waters by a learned potential (OrbMol-v2, with a cheap continuum), 8 runs (45 to 58 atoms): 721 to 1,164 s each on 32 vCPUs (AMD EPYC, Intel Xeon).", "relaxation with outer waters by B3LYP-D4 in C-PCM water, in PySCF, 7 runs (45 to 55 atoms): 525 to 1,263 s each on 16 vCPUs (AMD EPYC).", "vibrations with outer waters by B3LYP-D4 in C-PCM water, in PySCF, 16 runs (45 to 58 atoms): 1,414 to 2,407 s each on 32 vCPUs (AMD EPYC, Intel Xeon).", "def2-TZVPD single points in PySCF, in three functionals in SMD water, 6 runs (45 to 55 atoms): 602 to 1,498 s each on 16 vCPUs (AMD EPYC).", "relaxation of the likeliest forms by B3LYP-D4 in C-PCM water, in PySCF (25 atoms): 998 s on 16 vCPUs (AMD EPYC).", "relaxation with outer waters by B3LYP-D4 in C-PCM water, in PySCF (58 atoms): 1,551 s on 32 vCPUs (AMD EPYC).", "def2-TZVPD single points in PySCF, in three functionals in SMD water, 2 runs (55 to 58 atoms): 1,089 to 1,334 s each on 32 vCPUs (Intel Xeon)."]}